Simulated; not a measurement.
{"formula": "In7RhGeO8", "space_group": "F-43m", "property": "Seebeck coefficient against doping and temperature", "of": {"carriers": "electrons"}, "method": {"name": "Boltzmann equation at a constant relaxation time, on HSE06's bands with spin–orbit coupling, as our own script fitted them to its levels and r²SCAN's", "program": "The DFT code and BoltzTraP2 26.3.1", "known_error": "In our only tests with gaps over 1 eV in r²SCAN, on three oxides and TiCoSb, whose gaps reach 2.2 eV, it fell short of all 14 measured coefficients, typically by a third."}, "notes": ["BoltzTraP2 interpolated the bands from 78 k-points that symmetry leaves distinct, and misses further points near the edges by about 1 meV.", "Each mass is that of one parabolic band with as many electrons and the same conductivity or Seebeck coefficient.", "While one sign of carrier conducts, the coefficient depends on how the relaxation time changes with energy, and not on its length. The second set of values has scattering in proportion to the density of states, which in doped crystals missed measurements by more, nearly always falling short, and sometimes had the wrong sign.", "The highest power factor is sought among the dopings of 10¹⁷ to 10²¹ per cm³ that give the coefficient the carriers' own sign, and leave the Fermi level within 0.5 eV of the gap.", "Doping only moves the Fermi level in the static crystal's bands, which is crude at 10²¹ per cm³. Phonon drag and polarons are left out, and whether the crystal can be so doped or so heated isn't calculated.", "The remaining notes are on the crystal's structure and ground state.", "The gap of an oxide of Zn, Cd, In or tetravalent Sn in r²SCAN is often half the real one."], "caution": "Some of these results are doubtful; see the notes after them.", "structure": {"cell": {"a": 10.143}, "sites": [["In", "4a", 0, 0, 0], ["In", "24g", 0.4994, 0.25, 0.25], ["Rh", "4c", 0.25, 0.25, 0.25], ["Ge", "4b", 0.5, 0.5, 0.5], ["O", "16e", 0.6012, 0.6012, 0.6012], ["O", "16e", 0.8796, 0.8796, 0.8796]], "relaxed_in": "r²SCAN", "starting_structure": "a guess, made by putting other elements into another crystal's structure, and relaxing or resizing it with learned potentials"}, "values": {"net_doping_per_cm3": [1e+18, 1e+19, 1e+20, 1e+21], "seebeck_coefficient_microvolt_per_K": {"300 K": [-292, -120, -32, null], "600 K": [-383, -196, -64, null], "900 K": [-439, -247, -94, null]}, "seebeck_coefficient_with_scattering_by_density_of_states_microvolt_per_K": {"300 K": [-241, -82, -12, null], "600 K": [-328, -145, -27, null], "900 K": [-380, -190, -45, null]}, "conductivity_over_relaxation_time_1e18_per_ohm_m_s": {"300 K": [0.13, 1.2, 9.8, null], "600 K": [0.12, 1.2, 9.6, null], "900 K": [0.11, 1.1, 9.3, null]}, "fermi_level_above_the_conduction_band_bottom_eV": {"300 K": [-0.02, 0.07, 0.32, null], "600 K": [-0.1, 0.04, 0.32, null], "900 K": [-0.2, -0.01, 0.3, null]}, "conductivity_mass_in_electron_masses": {"300 K": [0.22, 0.23, 0.29, null], "600 K": [0.23, 0.24, 0.29, null], "900 K": [0.25, 0.25, 0.3, null]}, "seebeck_mass_in_electron_masses": {"300 K": [0.21, 0.21, 0.23, null], "600 K": [0.21, 0.21, 0.24, null], "900 K": [0.22, 0.22, 0.24, null]}, "highest_power_factor_over_relaxation_time_1e10_W_per_m_K2_s": {"300 K": 1.8, "600 K": 4.9, "900 K": 8.8}, "doping_at_that_power_factor_per_cm3": {"300 K": 8e+18, "600 K": 2e+19, "900 K": 5e+19}, "seebeck_coefficient_at_that_power_factor_microvolt_per_K": {"300 K": -132, "600 K": -137, "900 K": -136}, "gap_of_these_bands_eV": 1.66}, "ground_state": {"method": "r²SCAN", "program": "dft", "energy_above_hull_meV_per_atom": 0, "magnetic_order": "none"}, "notes_on_the_results": {"notes": ["The bands are r²SCAN's, corrected by a fit to HSE06's own levels at 33 k-points. Near the edges the fit misses a point that is left out of it by about 3 meV, on average.", "The bands have a gap of 1.66 eV, against a gap of 1.09 eV in r²SCAN with spin–orbit coupling.", "Within 0.3 eV of their bottom, the conduction bands have minima at Γ (one valley).", "A null Seebeck coefficient at one doping is where the Fermi level would lie over 0.5 eV beyond the gap, which wasn't calculated."]}, "run_times": {"this_property": ["r²SCAN+SOC single point with band energies, 5 runs (17 atoms, 4×4×4 k-mesh): from 11 s (bands at 3 k-points) to 66 s (bands at 77 k-points) on 16 vCPUs, summing to 2.1 min.", "Gaussian-process model of a hybrid's correction to the bands, 3 runs: 1 to 2 s each on 4 vCPUs (Intel Xeon), summing to 4 s.", "HSE06+SOC single point with band energies, 3 runs (17 atoms, 16 k-points, light settings): from 2.6 min (bands at 9 k-points) to 3.2 min (bands at 12 k-points) on 16 vCPUs, summing to 8.6 min.", "BoltzTraP2, band interpolation and Boltzmann transport (17 atoms, 10 bands, 78 irreducible k-points): 5 s on 4 vCPUs (Intel Xeon).", "BoltzTraP2, band interpolation and search for valleys (17 atoms, 10 bands, 78 irreducible k-points): 3 s on 4 vCPUs (Intel Xeon).", "Together these used 2.9 vCPU-hours."]}}